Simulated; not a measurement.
{"formula": "La5GaSe8", "space_group": "I-4", "property": "Seebeck coefficient against doping and temperature", "of": {"carriers": "holes"}, "method": {"name": "Boltzmann equation at a constant relaxation time, on r²SCAN's bands with spin–orbit coupling and without rVV10", "program": "The DFT code and BoltzTraP2 26.3.1", "known_error": "In our only tests with gaps over 1 eV in r²SCAN, on three oxides and TiCoSb, whose gaps reach 2.2 eV, it fell short of all 14 measured coefficients, typically by a third."}, "notes": ["BoltzTraP2 interpolated the bands from 127 k-points that symmetry leaves distinct, and misses further points near the edges by about 1 meV.", "Each mass is that of one parabolic band with as many holes and the same conductivity or Seebeck coefficient.", "While one sign of carrier conducts, the coefficient depends on how the relaxation time changes with energy, and not on its length. The second set of values has scattering in proportion to the density of states, which in doped crystals missed measurements by more, nearly always falling short, and sometimes had the wrong sign.", "The highest power factor is sought among the dopings of 10¹⁷ to 10²¹ per cm³ that give the coefficient the carriers' own sign, and leave the Fermi level within 0.5 eV of the gap.", "Doping only moves the Fermi level in the static crystal's bands, which is crude at 10²¹ per cm³. Phonon drag and polarons are left out, and whether the crystal can be so doped or so heated isn't calculated.", "The remaining notes are on the crystal's structure and ground state.", "The gap in r²SCAN+rVV10 is typically 20 to 30% too narrow, by our tests."], "caution": "Some of these results are doubtful; see the notes after them.", "structure": {"cell": {"a": 9.078, "c": 9.039}, "sites": [["La", "2a", 0, 0, 0], ["La", "8g", 0.1309, 0.2482, 0.6206], ["Ga", "2c", 0, 0.5, 0.25], ["Se", "8g", 0.0747, 0.1718, 0.2983], ["Se", "8g", 0.0754, 0.321, 0.9409]], "relaxed_in": "r²SCAN+rVV10", "starting_structure": "a calculated one from the Alexandria database"}, "values": {"net_doping_per_cm3": [1e+18, 1e+19, 1e+20, 1e+21], "seebeck_coefficient_microvolt_per_K": {"300 K": [551, 355, 173, 36], "600 K": [636, 438, 243, 69], "900 K": [674, 477, 280, 90]}, "seebeck_coefficient_with_scattering_by_density_of_states_microvolt_per_K": {"300 K": [481, 286, 120, 11], "600 K": [583, 386, 197, 36], "900 K": [629, 435, 240, 61]}, "seebeck_coefficient_by_axis_microvolt_per_K": {"a": {"300 K": [555, 359, 176, 36], "600 K": [639, 441, 246, 69], "900 K": [676, 479, 282, 91]}, "c": {"300 K": [496, 298, 114, 32], "600 K": [580, 382, 190, 58], "900 K": [622, 436, 242, 81]}}, "conductivity_over_relaxation_time_1e18_per_ohm_m_s": {"300 K": [0.034, 0.34, 3.3, 23], "600 K": [0.029, 0.29, 2.8, 21], "900 K": [0.025, 0.25, 2.4, 18]}, "conductivity_over_relaxation_time_by_axis_1e18_per_ohm_m_s": {"a": {"300 K": [0.048, 0.48, 4.6, 34], "600 K": [0.042, 0.42, 4.1, 31], "900 K": [0.036, 0.36, 3.5, 27]}, "c": {"300 K": [0.0076, 0.073, 0.54, 1.6], "600 K": [0.004, 0.04, 0.34, 1.6], "900 K": [0.0027, 0.027, 0.24, 1.4]}}, "undoped_seebeck_coefficient_microvolt_per_K": {"900 K": 153}, "undoped_seebeck_coefficient_with_scattering_by_density_of_states_microvolt_per_K": {"900 K": -145}, "undoped_seebeck_coefficient_by_axis_microvolt_per_K": {"a": {"900 K": 291}, "c": {"900 K": -688}}, "undoped_conductivity_over_relaxation_time_1e18_per_ohm_m_s": {"900 K": 0.0015}, "undoped_conductivity_over_relaxation_time_by_axis_1e18_per_ohm_m_s": {"a": {"900 K": 0.0019}, "c": {"900 K": 0.00061}}, "undoped_carriers_of_each_sign_per_cm3": {"900 K": 3.4e+16}, "fermi_level_below_the_valence_band_top_eV": {"300 K": [-0.1, -0.04, 0.04, 0.2], "600 K": [-0.26, -0.14, -0.01, 0.19], "900 K": [-0.44, -0.26, -0.08, 0.17]}, "conductivity_mass_in_electron_masses": {"300 K": [0.82, 0.82, 0.86, 1.2], "600 K": [0.97, 0.97, 1.0, 1.3], "900 K": [1.1, 1.1, 1.2, 1.5]}, "seebeck_mass_in_electron_masses": {"300 K": [1.6, 1.6, 1.6, 1.2], "600 K": [1.5, 1.5, 1.5, 1.2], "900 K": [1.4, 1.4, 1.3, 1.1]}, "highest_power_factor_over_relaxation_time_1e10_W_per_m_K2_s": {"300 K": 10, "600 K": 19, "900 K": 24}, "doping_at_that_power_factor_per_cm3": {"300 K": 1e+20, "600 K": 2e+20, "900 K": 3e+20}, "seebeck_coefficient_at_that_power_factor_microvolt_per_K": {"300 K": 146, "600 K": 172, "900 K": 184}, "gap_of_these_bands_eV": 1.36}, "ground_state": {"method": "r²SCAN+rVV10", "program": "dft", "energy_above_hull_meV_per_atom": 37, "magnetic_order": "none"}, "notes_on_the_results": {"notes": ["The bands have a gap of 1.36 eV, against a gap of 1.36 eV without spin–orbit coupling. r²SCAN puts empty f bands too low and filled ones too high, so these results would be unreliable if the narrow f bands of La lay near a band edge, which this calculation doesn't tell.", "Within 0.3 eV of their top, the valence bands have maxima at the zone-boundary point k = (0.5, 0.5, 0) (2 valleys). Here k is in the reciprocal axes of the conventional cell. Valleys with a barrier of under 15 meV between them count as one.", "The undoped values hang on the gap, and the coefficient above all on the assumption that electrons and holes have the same relaxation time. At 900 K the two sets disagree even in its sign, so the bands alone don't settle it. At 900 K they hold only for a perfect crystal, since a real one's defects can outnumber so few carriers. At 300 and 600 K the gap is too wide for the sums to give them.", "The values without an axis are for grains of all orientations side by side. It can conduct under 5% as well along c as it does at best, so the coefficient there is of little use, and a few carriers of the other sign can set it."]}, "run_times": {"this_property": ["r²SCAN single point, 2 runs (14 atoms): 14 s (3×3×3 k-mesh) and 26 s (96 k-points) on 4 vCPUs (AMD EPYC).", "r²SCAN single point with band energies (14 atoms, 3×3×3 k-mesh, bands at 44 k-points): 15 s on 16 vCPUs (AMD EPYC).", "r²SCAN single point with band energies (14 atoms, 3×3×3 k-mesh, bands at 8 k-points): 16 s on 4 vCPUs (AMD EPYC).", "r²SCAN+SOC single point with band energies, 3 runs (14 atoms, 3×3×3 k-mesh): from 57 s (bands at 18 k-points) to 2.0 min (bands at 47 k-points) on 16 vCPUs, summing to 4.3 min.", "BoltzTraP2, band interpolation and Boltzmann transport (14 atoms, 34 bands, 127 irreducible k-points): 7 s on 4 vCPUs (AMD EPYC).", "BoltzTraP2, band interpolation and search for valleys (14 atoms, 34 bands, 127 irreducible k-points): 2 s on 4 vCPUs (AMD EPYC).", "Together these used 77 vCPU-minutes."]}}